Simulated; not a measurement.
{"formula": "ZnAu2(CN)4", "space_group": "C2/c", "property": "electric field gradients and quadrupole couplings", "method": {"name": "r²SCAN", "program": "dft", "known_error": "These runs use's own PAW data, which differ from the ground state's."}, "notes": ["The gradients are for atoms at rest. Vzz is the tensor's principal value of largest size. A coupling is the size of eQVzz/h, for the isotope's tabulated quadrupole moment Q (Stone, IAEA, INDC(NDS)-0833, 2021). A site's number counts its element's sites in the structure's order.", "Spin–orbit coupling is left out, which can move the gradients at and beside Au. In our tests it moved some heavy elements' by next to nothing, and Bi's in Bi₂Se₃ by over half.", "The remaining notes are on the crystal's structure and ground state.", "A real form can lie above another if it is made at high pressure or temperature. DFT can also misrank two forms, as r²SCAN puts rutile above anatase, and hcp Co above bcc.", "The gap in r²SCAN is typically 20 to 30% too narrow, by our tests.", "With spin–orbit coupling a gap in r²SCAN is usually too narrow, so it needn't be nearer the real one than the gap without."], "caution": "The crystal's structure or ground state is in some doubt; see the notes after the results.", "structure": {"cell": {"a": 9.993, "b": 10.683, "c": 15.686, "beta": 98.73}, "sites": [["Zn", "8f", 0.228, 0.4676, 0.2432], ["Au", "4a", 0, 0, 0], ["Au", "4c", 0.25, 0.25, 0], ["Au", "8f", 0.079, 0.3025, 0.5095], ["C", "8f", 0.0081, 0.3781, 0.0995], ["C", "8f", 0.0881, 0.0051, 0.3956], ["C", "8f", 0.1613, 0.2257, 0.6192], ["C", "8f", 0.2247, 0.3428, 0.8898], ["N", "8f", 0.0685, 0.4202, 0.1618], ["N", "8f", 0.1428, 0.0042, 0.3357], ["N", "8f", 0.2069, 0.1722, 0.681], ["N", "8f", 0.2131, 0.4003, 0.8266]], "relaxed_in": "r²SCAN", "starting_structure": "a measured one from the Crystallography Open Database"}, "values": {"sites": {"Zn": {"Vzz_1e21_V_per_m2": -2.54, "asymmetry": 0.22, "isotope": "67Zn", "quadrupole_coupling_size_MHz": 7.49, "highest_NQR_line_MHz": 2.23}, "Au1": {"Vzz_1e21_V_per_m2": -87.5, "asymmetry": 0.06, "Vzz_axis": "towards a neighbouring C", "isotope": "197Au", "quadrupole_coupling_size_MHz": 1157, "highest_NQR_line_MHz": 579}, "Au2": {"Vzz_1e21_V_per_m2": -87.0, "asymmetry": 0.06, "Vzz_axis": "towards a neighbouring C", "isotope": "197Au", "quadrupole_coupling_size_MHz": 1150, "highest_NQR_line_MHz": 576}, "Au3": {"Vzz_1e21_V_per_m2": -88.0, "asymmetry": 0.02, "Vzz_axis": "towards a neighbouring C", "isotope": "197Au", "quadrupole_coupling_size_MHz": 1164, "highest_NQR_line_MHz": 582}, "C1": {"Vzz_1e21_V_per_m2": -6.15, "asymmetry": 0.04}, "C2": {"Vzz_1e21_V_per_m2": -6.06, "asymmetry": 0.02}, "C3": {"Vzz_1e21_V_per_m2": -6.07, "asymmetry": 0.02}, "C4": {"Vzz_1e21_V_per_m2": -6.04, "asymmetry": 0.03}, "N1": {"Vzz_1e21_V_per_m2": -5.21, "asymmetry": 0.04, "isotope": "14N", "quadrupole_coupling_size_MHz": 2.57, "highest_NQR_line_MHz": 1.95}, "N2": {"Vzz_1e21_V_per_m2": -5.23, "asymmetry": 0.03, "isotope": "14N", "quadrupole_coupling_size_MHz": 2.58, "highest_NQR_line_MHz": 1.96}, "N3": {"Vzz_1e21_V_per_m2": -5.29, "asymmetry": 0.03, "isotope": "14N", "quadrupole_coupling_size_MHz": 2.61, "highest_NQR_line_MHz": 1.98}, "N4": {"Vzz_1e21_V_per_m2": -5.08, "asymmetry": 0.04, "isotope": "14N", "quadrupole_coupling_size_MHz": 2.51, "highest_NQR_line_MHz": 1.9}}}, "ground_state": {"method": "r²SCAN", "program": "dft", "energy_above_hull_meV_per_atom": 281, "magnetic_order": "none"}, "notes_on_the_results": {"notes": ["By Löwdin's projections in the DFT code, Au1's d orbitals hold 9.49 electrons, and dxy + dx²−y² − (dxz + dyz)/2 − dz² is +0.38, with z along the axis of Vzz; Au2's d orbitals hold 9.49 electrons, and dxy + dx²−y² − (dxz + dyz)/2 − dz² is +0.38, with z along the axis of Vzz; Au3's d orbitals hold 9.49 electrons, and dxy + dx²−y² − (dxz + dyz)/2 − dz² is +0.38, with z along the axis of Vzz. These counts move charge from anions to cations, so they compare only between sites with like neighbours, and to about 0.03 electron. A positive imbalance makes Vzz more positive, but uneven p orbitals, which aren't counted, often outweigh it.", "The gradient at Au1, Au2 and Au3 is less sure than the known error says. Those of linear gold(I) were 11 to 38% too small, and those of square-planar gold(III) up to 1.9 mm/s off, most of all where the measured one is near zero.", "The remaining notes are on the crystal's structure and ground state.", "Another structure of this formula, one from the Materials Project in space group P6_222, lies 8 meV per atom below the crystal.", "The ground state's band edges weren't searched for again with spin–orbit coupling, so its gap with that may be too wide."]}, "run_times": {"this_property": ["r²SCAN single point with electric field gradients (44 atoms, 50 k-points): 49 s on 4 vCPUs (Intel Xeon).", "r²SCAN single point (44 atoms, 50 k-points): 31 s on 16 vCPUs (AMD EPYC).", "Together these used 12 vCPU-minutes."]}}